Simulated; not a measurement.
{"material": "anatase TiO₂ with 1 Si for Ti in 8 formula units, as a (101) film at 0% biaxial strain", "wanted": "its permittivity, soft modes and gap, as a capacitor's dielectric", "series": ["anatase TiO₂ with 1 M for Ti in 8 formula units, as a (101) film at 0% biaxial strain: M changes", "anatase TiO₂ with 1 Si for Ti in 8 formula units, as a (hkl) film at 0% biaxial strain: the film's plane changes", "anatase TiO₂ with 1 Si for Ti in 8 formula units, as a (101) film under biaxial strain: the strain changes"], "method": "Plane-wave PAW DFT in VASP 6.6.1 (a patched build, r10), at 0 K and without spin, in a neutral periodic cell, Ti₇SiO₁₆. It has a cutoff of 600 eV, mostly the GW potentials, a correction for Pulay stress, and 8 k-points, moved a quarter of a step off Γ. The learned potential PET-MAD searched for distortions from 33 shaken starts, and PBEsol relaxed its lowest minimum. Each functional relaxed the atoms and the lattice itself, and went on downhill wherever a vibration at Γ was unstable, alone or with a strain, whose stiffness was taken from the learned potential. So only distortions with this cell's period were tried. The film is a bulk cell with no surfaces, which can stretch and shear out of its plane. Its strain is counted from the stress-free cell's lattice in the same functional, with the shear that its dopants' order gives it, and is positive in tension. Force constants are by central differences: along all 69 directions in PBEsol, and along the soft and polar ones (16 in r²SCAN+rVV10 and 18 in the LDA) in the others, with PBEsol's between the rest. Optical permittivities and Born charges are by perturbation theory, which VASP doesn't have for meta-GGAs. So each permittivity that is labelled r²SCAN+rVV10 has that functional's structure and forces, but PBEsol's optical part and Born charges on that structure. For fields of 1 MV/cm, the atoms are relaxed at fixed strain under the field's forces on their zero-field Born charges, with the symmetry that the field leaves. Gaps are on a finer mesh through Γ. A hybrid's is for the r²SCAN+rVV10 structure, as PBEsol's gap there plus the hybrid's change from it on a coarse mesh. The dielectric-dependent hybrid is PBE0 with its share of exact exchange set to 1 over PBEsol's mean optical permittivity there.", "definitions": "Permittivities are relative and at fixed strain, for one domain with classical ions at 0 K, and have no part from moving walls, hopping defects or carriers. a, b and c are the conventional axes of the ideal anatase structure, as this cell deforms them. Where it shears them, values along a, b and c are along the three perpendicular directions that lie nearest to them. A mean is a third of the trace. A numerical range is for every force constant being 0.1 eV/Å² stiffer or softer, and a permittivity is given as over a value where a direction that carries a dipole is too flat to resolve. The permittivity between two fields is the change in electric displacement over the change in field, each applied to the relaxed cell. An axis's soft mode is the lowest transverse vibration that gives at least a tenth of the ions' permittivity along it, or else the one that gives most. Where several give about a tenth, a slight change in the forces can change which that is. Even with no strain, a film's plane can split equal vibrations, and so their share. A negative frequency is an imaginary one. A polar distortion is one that allows a polarisation which the ions on their ideal sites wouldn't, and may be only a dopant's off-centring. Shifts are from the nearest ideal sites, less the anions' mean shift. Their polarisation has no part from the electrons, and includes that of the atoms that move around a dopant or vacancy, which isn't ferroelectricity. Space groups hold within 0.012 Å, and coordinations are Hoppe's effective ones. A cell's framework is the bonds of the cations on Ti's sites, up to 1.3 times each one's mean length. The cell counts as its phase while it keeps most of the ideal framework's bonds, gains few others, and keeps roughly its shape, so it may be tilted, distorted, or rebuilt around a dopant.", "known_errors": ["Against measurements, where the first method is judged by marks that were set beforehand. In these checks alone, a cell with any polar distortion counts as having a 1/ε of 0, since none of the measured crystals is ferroelectric.", "1/ε of rutile, anatase, SnO₂ and GeO₂ at room temperature, in r²SCAN+rVV10, PBEsol and the LDA: 7 values are off by a mean 27%, 31% and 21%, or with signs −23%, −31% and −19% (mark 20%). That misses.", "1/ε of rutile, titanates and BaZrO₃ under 50 K, in r²SCAN+rVV10, PBEsol and the LDA: 6 values are off by a mean 32%, 49% and 31%, or with signs −27%, −49% and −2.7% (mark 20%). That misses.", "1/ε between undoped oxides or their axes, in r²SCAN+rVV10, PBEsol and the LDA: 20 changes are off by 23%, 24% and 26% of their mean size (mark 50%); the sign is right in 20, 20 and 20 of 20 (mark 80%). That passes. Scored again afterwards, with each polar cell's own permittivity: 20 changes are off by 24%, 26% and 26% of their mean size; the sign is right in 20, 19 and 20 of 20.", "1/ε with doping or alloying, in rutile, perovskites and MgO, where Al in rutile has only a sign, in r²SCAN+rVV10, PBEsol and the LDA: 7 changes are off by 132%, 122% and 136% of their mean size (mark 50%); the sign is right in 8, 5 and 7 of 10 (mark 80%). That misses. Scored again afterwards, with each polar cell's own permittivity: 7 changes are off by 62%, 72% and 63% of their mean size; the sign is right in 8, 6 and 7 of 10.", "Anatase's soft mode under strain, with no measurement on strained rutile, in r²SCAN+rVV10, PBEsol and the LDA: 3 changes are off by 113%, 121% and 62% of their mean size (mark 50%); the sign is right in 3, 3 and 3 of 3 (mark 100%). That misses.", "SrTiO₃'s permittivity between ±1 MV/cm at room temperature, from a fit that is probably extrapolated, and which of two directions in rutile a field lowers more, in r²SCAN+rVV10, PBEsol and the LDA: 1 value is off by 39%, 54% and 17%, or with signs 39%, 54% and 17% (mark 30%); the sign is right in 1, 1 and 1 of 1 (mark 100%). That misses.", "Undoped oxides' soft modes at room temperature, in r²SCAN+rVV10, PBEsol and the LDA: 11 values are off by a mean 17%, 27% and 15%, or with signs −14%, −27% and −9% (mark 15%). That misses.", "Lattice constants from rutile to RuO₂, IrO₂ and SnO₂, in r²SCAN+rVV10, PBEsol and the LDA: 6 changes are off by 10%, 17% and 16% of their mean size (mark 20%); the sign is right in 6, 6 and 6 of 6 (mark 100%). That passes.", "Undoped oxides' lattice constants at room temperature, in r²SCAN+rVV10, PBEsol and the LDA: 12 values are off by a mean 0.2%, 0.3% and 1.2%, or with signs −0.2%, −0.3% and −1.2% (mark 0.5%). That passes.", "Undoped oxides' optical permittivity, which for the first method is PBEsol's on its structure, in r²SCAN+rVV10, PBEsol and the LDA: 7 values are off by a mean 15%, 16% and 15%, or with signs 15%, 16% and 15% (mark 10%). That misses.", "Undoped oxides' gaps, mostly optical ones, in HSE06, the dielectric-dependent hybrid, r²SCAN+rVV10, PBEsol and the LDA: 18 values are off by a mean 8%, 6%, 29%, 42% and 40%, or with signs −2.6%, 3.0%, −29%, −42% and −40% (mark 10%); 11 changes are off by 38%, 20%, 38%, 48% and 43% of their mean size (mark 50%); the sign is right in 10, 11, 10, 9 and 10 of 11 (mark 80%). That passes.", "A ferroelectric cell's permittivity is that of one frozen domain. So a dopant or strain that makes it more polar can lower it here, and yet raise it at room temperature, by bringing the Curie point nearer. No such permittivity has a check against measurements.", "A finer k-mesh moved a soft mode's force constant by up to 0.1 eV/Å² in rutile, anatase and SrTiO₃, which is about 3% of a permittivity of 100, and 30% of one of 1,000. Equivalent axes can differ by as much. Four cases were repeated whole on finer meshes, which moved their gaps by under 1%.", "In the first 63 repeats in Quantum ESPRESSO, with other potentials, PBEsol's 1/ε differed by a median 3%. Soft crystals differed more: KTaO₃'s permittivity was about 330 here and 2,500 there, and BaO's 109 and 75.", "A doped cell is one arrangement, and not an average over them. So the arrangement, and the cell's shape, can decide the sign of a change, and of a trend with the share.", "The learned potential slightly favours polar forms. Of the first 135 cells that were searched again from another seed, two ended lower, by 1 and 4 meV per formula unit. "], "static_permittivity_normal_to_the_film": {"r²SCAN+rVV10": 40.4, "PBEsol": 42.9, "LDA": 37.3}, "static_permittivity_along_a_b_c": {"r²SCAN+rVV10": [43.0, 43.0, 23.9], "PBEsol": [45.6, 45.6, 25.2], "LDA": [39.4, 39.4, 23.8]}, "mean_static_permittivity": {"r²SCAN+rVV10": 36.6, "PBEsol": 38.8, "LDA": 34.2}, "optical_permittivity_along_a_b_c": {"PBEsol on the r²SCAN+rVV10 structure": [6.41, 6.41, 6.04], "PBEsol": [6.4, 6.4, 6.03], "LDA": [6.42, 6.42, 6.03]}, "normal to the film": {"static_permittivity's_numerical_range": {"r²SCAN+rVV10": [39.8, 41.0], "PBEsol": [42.3, 43.6], "LDA": [36.8, 37.8]}, "permittivity_between_fields_of_±1_MV_per_cm": {"r²SCAN+rVV10": 40.3, "PBEsol": 42.8, "LDA": 37.2}, "polarisation_gained_in_each_field_uC_per_cm2": {"r²SCAN+rVV10": [3.46, 3.49], "PBEsol": [3.68, 3.72], "LDA": [3.2, 3.21]}, "energy_stored_in_each_field_J_per_cm3": {"r²SCAN+rVV10": [1.72, 1.75], "PBEsol": [1.83, 1.85], "LDA": [1.59, 1.59]}}, "soft_mode_along_a_b_c_per_cm": {"r²SCAN+rVV10": [273, 273, 240], "PBEsol": [162, 163, 231], "LDA": [264, 264, 236]}, "its_share_of_the_ions'_permittivity": {"r²SCAN+rVV10": [0.32, 0.33, 0.11], "PBEsol": [0.1, 0.1, 0.12], "LDA": [0.27, 0.27, 0.1]}, "the_cell's_lowest_and_highest_optical_vibration_per_cm": {"PBEsol": [70, 827]}, "gap_eV": {"r²SCAN+rVV10": 2.18, "PBEsol": 1.81, "LDA": 1.77, "HSE06": 3.34, "dielectric-dependent hybrid": 3.23}, "dielectric-dependent_hybrid's_share_of_exact_exchange": 0.159, "space_group": {"r²SCAN+rVV10": "P-42m", "PBEsol": "P-42m", "LDA": "P-42m"}, "a_b_c_A": {"r²SCAN+rVV10": [3.731, 3.731, 9.452], "PBEsol": [3.728, 3.728, 9.486], "LDA": [3.7, 3.701, 9.406]}, "angles_deg": {"r²SCAN+rVV10": [90.0, 90.0, 90.0], "PBEsol": [90.0, 90.0, 90.0], "LDA": [90.0, 90.0, 90.0]}, "volume_per_formula_unit_A3": {"r²SCAN+rVV10": 32.9, "PBEsol": 32.97, "LDA": 32.2}, "mean_polar_shift_of_Ti_along_a_b_c_A": {"r²SCAN+rVV10": [0.0, 0.0, 0.0], "PBEsol": [0.0, 0.0, 0.0], "LDA": [0.0, 0.0, 0.0]}, "as_a_film": {"normal_along_a_b_c": [0.93, 0.0, 0.37], "mean_stress_in_the_plane_GPa": {"r²SCAN+rVV10": 0.0, "PBEsol": 0.0, "LDA": 0.0}, "energy_over_the_stress-free_cell_meV_per_formula_unit": {"r²SCAN+rVV10": 0.0, "PBEsol": 0.0, "LDA": 0.0}}, "what_explains_them_in_r²SCAN+rVV10": {"by_element": {"Ti": {"mean_bond_A": 1.94, "shortest_bond_A": 1.915, "coordination": 5.9, "largest_shift_A": 0.07, "mean_PBEsol_born_charge_along_a_b_c_e": [6.26, 6.26, 5.57]}, "Si": {"mean_bond_A": 1.801, "shortest_bond_A": 1.776, "coordination": 6.0, "largest_shift_A": 0.0, "mean_PBEsol_born_charge_along_a_b_c_e": [4.88, 4.88, 4.4]}, "O": {"largest_shift_A": 0.19, "mean_PBEsol_born_charge_along_a_b_c_e": [-3.04, -3.04, -2.71]}}, "framework's_bonds": {"ideal": 48, "lost": 0, "new": 0}, "valence_edge": {"over_the_mean_potential_at_the_oxygen_cores_eV": 122.77, "elements'_shares": {"O": 0.95, "Ti": 0.05}}, "conduction_edge": {"over_the_mean_potential_at_the_oxygen_cores_eV": 124.96, "elements'_shares": {"Ti": 0.98}}}, "changes": {"from": "anatase TiO₂ with 1 Si for Ti in 8 formula units, stress-free", "1000 over the mean static permittivity": {"r²SCAN+rVV10": 0.0, "PBEsol": 0.0, "LDA": 0.0, "methods_agree_on_the_sign": "too close to tell"}, "the gap, in eV": {"r²SCAN+rVV10": 0.0, "PBEsol": 0.0, "LDA": 0.0, "HSE06": 0.0, "dielectric-dependent hybrid": 0.0, "methods_agree_on_the_sign": "too close to tell"}}, "r²SCAN+rVV10_structure": {"cell_A": [[3.731, 3.731, 0.0], [3.731, -3.731, 0.0], [0.0, 0.0, -9.452]], "fractional_positions": {"Ti": "0.0000 0.5000 0.5000; 0.2521 0.2480 0.2573; 0.0000 0.0000 0.0000; 0.2521 0.7521 0.7427; 0.7480 0.2480 0.7427; 0.7480 0.7521 0.2573; 0.5000 0.5000 0.0000", "Si": "0.5000 0.0000 0.5000", "O": "0.0000 0.5000 0.2969; 0.0000 0.5000 0.7031; 0.0000 0.0000 0.7890; 0.5000 0.0000 0.3122; 0.2520 0.2479 0.0455; 0.2601 0.2399 0.4682; 0.5000 0.0000 0.6878; 0.0000 0.0000 0.2110; 0.2601 0.7601 0.5318; 0.2520 0.7520 0.9545; 0.5000 0.5000 0.7890; 0.7399 0.2399 0.5318; 0.7479 0.7520 0.0455; 0.7399 0.7601 0.4682; 0.7479 0.2479 0.9545; 0.5000 0.5000 0.2110"}}, "run_times": ["a search with the learned potential PET-MAD, 2 runs (24 atoms): 51 to 59 s each on 16 vCPUs (AMD EPYC, Intel Xeon).", "PBEsol relaxation in VASP, 4 runs (24 atoms): 120 to 217 s each on 16 vCPUs (AMD EPYC, Intel Xeon).", "PBEsol forces on displaced atoms in VASP, 5 runs (24 atoms): 650 to 1,007 s each on 16 vCPUs (AMD EPYC, Intel Xeon).", "r²SCAN+rVV10 relaxation in VASP, 2 runs (24 atoms): 724 to 1,068 s each on 16 vCPUs (AMD EPYC).", "PBEsol permittivity and Born charges by perturbation theory in VASP, 3 runs (24 atoms): 607 to 1,566 s each on 16 vCPUs (AMD EPYC, Intel Xeon).", "r²SCAN+rVV10 forces on displaced atoms in VASP, 4 runs (24 atoms): 482 to 1,095 s each on 16 vCPUs (AMD EPYC).", "r²SCAN+rVV10 relaxation under constant forces in VASP, 2 runs (24 atoms): 542 to 764 s each on 16 vCPUs (AMD EPYC).", "r²SCAN+rVV10 levels on a fine mesh in VASP (24 atoms): 418 s on 16 vCPUs (AMD EPYC).", "PBEsol relaxation under constant forces in VASP, 2 runs (24 atoms): 127 to 191 s each on 16 vCPUs (AMD EPYC).", "PBEsol levels on a fine mesh in VASP, 3 runs (24 atoms): 241 to 321 s each on 16 vCPUs (AMD EPYC, Intel Xeon).", "LDA relaxation in VASP, 2 runs (24 atoms): 135 to 217 s each on 16 vCPUs (AMD EPYC, Intel Xeon).", "LDA forces on displaced atoms in VASP, 6 runs (24 atoms): 68 to 868 s each on 16 vCPUs (AMD EPYC, Intel Xeon).", "LDA permittivity and Born charges by perturbation theory in VASP (24 atoms): 393 s on 16 vCPUs (AMD EPYC).", "LDA relaxation under constant forces in VASP, 2 runs (24 atoms): 137 to 152 s each on 16 vCPUs (AMD EPYC).", "LDA levels on a fine mesh in VASP (24 atoms): 196 s on 16 vCPUs (AMD EPYC).", "HSE06 single point in VASP, 2 runs (24 atoms): 437 to 562 s each on 32 vCPUs (Intel Xeon).", "dielectric-dependent hybrid single point in VASP (24 atoms): 631 s on 32 vCPUs (AMD EPYC)."]}